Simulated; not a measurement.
{"formula": "CaCd2As2", "space_group": "P-3m1", "property": "band gap", "method": {"name": "HSE06, without phonons or spin–orbit coupling, but for the values that name the coupling", "program": "dft"}, "notes": ["In our tests on 16 gaps under 4 eV, HSE06 with the coupling was 0.2 eV narrower than measured on average, and it can be 1 eV narrower in an ionic crystal."], "values": {"band_gap_eV": 0.96, "gap_type": "direct", "valence_top_at": "Γ", "conduction_bottom_at": "Γ", "least_direct_gap_eV": 0.96, "band_gap_with_spin_orbit_eV": 0.87}, "structure": {"cell": {"a": 4.408, "c": 7.195}, "sites": [["Ca", "1a", 0, 0, 0], ["Cd", "2d", "1/3", "2/3", 0.3662], ["As", "2d", "1/3", "2/3", 0.7625]], "relaxed_in": "r²SCAN", "starting_structure": "a measured one from the Crystallography Open Database"}, "ground_state": {"method": "r²SCAN", "program": "dft", "energy_above_hull_meV_per_atom": 0, "band_gap_eV": 0.77, "magnetic_order": "none"}, "notes_on_the_results": {"notes": ["The gap with spin–orbit coupling is HSE06's, less the 0.09 eV that the coupling takes from the gap in r²SCAN on this structure."], "on_the_method": {"known_error": "In our tests on 27 semiconductors to which it gave under 1 eV, HSE06 missed the measured gap by 0.2 eV on average."}}, "run_times": {"this_property": ["HSE06 single point (5 atoms, 144 k-points): 20 s on 16 vCPUs (AMD EPYC).", "r²SCAN+SOC single point with band energies (5 atoms, 144 k-points, with a search for the band edges): 31 s on 16 vCPUs (Intel Xeon).", "Together these used 14 vCPU-minutes.", "Of these, the runs added for a study of the band edges with spin–orbit coupling used 8.3 vCPU-minutes."]}}